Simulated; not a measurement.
{"formula": "YMo3B7", "space_group": "Pnma", "property": "relaxed structure and formation energy", "method": {"name": "r²SCAN", "program": "dft", "known_error": "On alloys and other crystals with few anions or none in our tests, it missed measured formation enthalpies by 0.05 eV per atom and volumes by 1.5% on average. Its competing phases and elements may have used one too. Put on one zero, their energies agreed within 0.13 meV per atom in nine of ten, but about one magnetic run in fifty ended in another state."}, "notes": ["A learned potential took the relaxation's first steps, and DFT finished it. No distortion of lower symmetry was looked for, except any that an order of spins or orbitals brings, so the crystal may be unstable against one.", "The hull is built from a list of measured and predicted phases of these elements, in the same method. Most of those were relaxed by a learned potential and then loosely by DFT, which in a few left the potential's cell as it was.", "In our tests the cohesive energies of 22 transition metals missed by 0.4 eV per atom on average, and a compound carries its elements' errors in proportion.", "The states at the Fermi level are averaged over about 0.1 eV.", "A label such as Mo1 counts that element's sites, in the structure's order.", "Our list of phases has no other structure of this formula, so none was compared."], "structure": {"cell": {"a": 11.007, "b": 3.097, "c": 12.864}, "sites": [["Y", "4c", 0.0508, 0.25, 0.1919], ["Mo", "4c", 0.1182, 0.25, 0.4733], ["Mo", "4c", 0.1601, 0.25, 0.9361], ["Mo", "4c", 0.1842, 0.25, 0.7016], ["B", "4c", 0.2515, 0.25, 0.3266], ["B", "4c", 0.2696, 0.25, 0.0816], ["B", "4c", 0.3138, 0.25, 0.5667], ["B", "4c", 0.3336, 0.25, 0.8333], ["B", "4c", 0.4321, 0.25, 0.1153], ["B", "4c", 0.4624, 0.25, 0.5181], ["B", "4c", 0.4893, 0.25, 0.8635]], "relaxed_in": "r²SCAN", "before_relaxation": {"source": "a measured one from the Crystallography Open Database", "space_group": "Pnma", "cell": {"a": 11.012, "b": 3.101, "c": 12.864}, "sites": [["Y", "4c", 0.0504, 0.25, 0.1918], ["Mo", "4c", 0.1178, 0.25, 0.4734], ["Mo", "4c", 0.16, 0.25, 0.9356], ["Mo", "4c", 0.1846, 0.25, 0.7026], ["B", "4c", 0.2516, 0.25, 0.3258], ["B", "4c", 0.2702, 0.25, 0.0822], ["B", "4c", 0.3127, 0.25, 0.567], ["B", "4c", 0.3345, 0.25, 0.8326], ["B", "4c", 0.4308, 0.25, 0.1166], ["B", "4c", 0.4612, 0.25, 0.5181], ["B", "4c", 0.4887, 0.25, 0.8622]]}}, "values": {"formation_energy_eV_per_atom": -0.589, "energy_above_hull_meV_per_atom": 0, "cohesive_energy_eV_per_atom": 6.44, "band_gap_eV": 0.0, "states_at_fermi_level_per_eV_per_atom": 0.24, "unenhanced_sommerfeld_coefficient_mJ_per_K2_per_mol_of_atoms": 0.56, "density_g_per_cm3": 6.85, "volume_Å3_per_atom": 9.97, "magnetic_order": "none", "dimensions_of_bonding": 3, "is_polar": false, "nearest_neighbours_Å": {"B–B": 1.75, "Mo–B": 2.23, "Y–B": 2.69}, "neighbours": {"Y": "13 B (12 at 2.69 to 2.87 and 1 at 3.30 Å), 2 Y at 3.10 Å and 7 Mo at 3.24 to 3.50 Å", "Mo1": "12 B at 2.34 to 2.53 Å and 7 Mo (2 at 2.93, 1 at 3.03 and 4 at 3.10 Å)", "Mo2": "9 B at 2.23 to 2.32 Å, 5 Mo (2 at 2.93, 1 at 3.03 and 2 at 3.10 Å) and 3 Y (2 at 3.24 and 1 at 3.50 Å)", "Mo3": "9 B at 2.24 to 2.36 Å, 4 Mo (2 at 3.03 and 2 at 3.10 Å) and 4 Y (2 at 3.30 and 2 at 3.31 Å)", "B1": "2 B at 1.81 Å (117° apart), 5 Mo (2 at 2.31, 2 at 2.34 and 1 at 2.39 Å) and 2 Y at 2.81 and 3.30 Å", "B2 and B5": "3 B at 1.79 to 1.84 Å, 5 Mo at 2.23 to 2.46 Å and 1 Y at 2.80 Å", "B3, B4 and B7": "3 B at 1.75 to 1.81 Å, 4 Mo at 2.25 to 2.53 Å and 2 Y at 2.69 to 2.73 Å", "B6": "3 B (1 at 1.75 and 2 at 1.82 Å), 3 Mo (1 at 2.25 and 2 at 2.31 Å) and 3 Y (2 at 2.72 and 1 at 2.87 Å)"}, "lowest_mixture_of_other_formulas": [{"formula": "MoB", "space_group": "I4_1/amd", "share_of_atoms": 0.545, "formation_energy_eV_per_atom": -0.525, "structure_is_from": "the Materials Project"}, {"formula": "YB4", "space_group": "P4/mbm", "share_of_atoms": 0.455, "formation_energy_eV_per_atom": -0.66, "structure_is_from": "the Materials Project"}], "energy_above_that_mixture_meV_per_atom": -3}, "measured": ["Measured at an unlisted temperature: a = 11.012 Å, b = 3.101 Å and c = 12.864 Å (Kristallografiya 40, 465, 1995; COD 1511683). The relaxed volume is 0.2% smaller. In the measured cell, the relaxed fractional coordinates put every atom within 0.03 Å of its measured place.", "Measured: volume 9.98 Å³/atom (diffraction)."], "notes_on_the_results": {"notes": ["The formation energy is relative to hcp Y (ferromagnetic in r²SCAN, unlike the real metal; the moments lower it by about 40 meV per atom), bcc Mo and α-rhombohedral B.", "The relaxed crystal is itself among the listed phases, one from the Materials Project, and the Materials Project or the COD lists a sample in its space group.", "No lower state came from starting with parallel spins."]}, "run_times": {"relaxation_and_ground_state": ["The learned potential PET-MAD, first guess at the structure, which DFT may not use (44 atoms): 12 s on 4 vCPUs (Intel Xeon).", "r²SCAN single point, 5 runs (44 atoms): from 10 s (108 k-points, light settings) to 22 s (216 k-points) on 16 vCPUs (AMD EPYC), summing to 86 s.", "r²SCAN relaxation (44 atoms, 108 k-points, 6 steps): 23 s on 16 vCPUs (AMD EPYC).", "r²SCAN single point with band energies (44 atoms, 126 k-points, bands at 120 k-points): 40 s on 16 vCPUs (AMD EPYC).", "Together these used 41 vCPU-minutes."]}}